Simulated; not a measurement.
{"formula": "W3MoS8", "space_group": "P-6m2", "property": "effective masses", "method": {"name": "r²SCAN+rVV10 without spin–orbit coupling or phonons, as the bare bands' conductivity masses, averaged over each edge's carriers at 300 K", "program": "The DFT code and BoltzTraP2 26.3.1", "known_error": "In our tests against HSE06 with spin–orbit coupling, r²SCAN's mean masses were 8% off for the electrons of 12 semiconductors and 13% off for the holes of nine, which were mostly too light."}, "notes": ["A carrier's mass is the harmonic mean over directions.", "The distance to the next band is the least at one k-point, among the states within 0.1 eV of the edge.", "A density-of-states mass gives the effective density of states at 300 K, and can lie under the conductivity mass where a band isn't parabolic.", "Spin–orbit coupling on its heavy atoms can change the masses markedly."], "caution": "The crystal's structure or ground state is in some doubt; see the notes after the results.", "structure": {"cell": {"a": 3.171, "c": 24.954}, "sites": [["W", "1a", 0, 0, 0], ["W", "2h", "1/3", "2/3", 0.2503], ["Mo", "1b", 0, 0, 0.5], ["S", "2g", 0, 0, 0.1876], ["S", "2g", 0, 0, 0.3129], ["S", "2h", "1/3", "2/3", 0.0626], ["S", "2h", "1/3", "2/3", 0.4376]], "relaxed_in": "r²SCAN+rVV10", "starting_structure": "a calculated one from the Alexandria database"}, "values": {"electron_mass_mₑ": 0.72, "electron_masses_by_direction_mₑ": {"in the ab plane": 0.48, "along c": 29}, "electron_density_of_states_mass_mₑ": 1.4, "effective_density_of_conduction_states_at_300_K_per_cm3": 4.1e+19, "conduction_bottom_at": "K", "distance_to_the_next_conduction_band_eV": 0.36, "hole_mass_mₑ": 0.82, "hole_masses_by_direction_mₑ": {"in the ab plane": 0.65, "along c": 1.7}, "hole_density_of_states_mass_mₑ": 0.73, "effective_density_of_valence_states_at_300_K_per_cm3": 1.6e+19, "valence_top_at": "Γ", "distance_to_the_next_valence_band_eV": 0.08}, "ground_state": {"method": "r²SCAN+rVV10", "program": "dft", "energy_above_hull_meV_per_atom": 0, "magnetic_order": "none"}, "notes_on_the_results": {"notes": ["The remaining notes are on the crystal's structure and ground state.", "The crystal's relaxation began in space group P3m1 with 12 atoms in the primitive cell, and ended within 0.03 Å of the higher symmetry of space group P-6m2.", "At its size, the gap in r²SCAN+rVV10 is typically 20 to 40% too narrow, by our tests, and can be under half the real one."]}, "run_times": {"this_property": ["r²SCAN+rVV10 single point with band energies, 5 runs (12 atoms, 200 k-points): from 8 s (bands at 42 k-points) to 22 s (bands at 320 k-points) on 16 vCPUs, summing to 71 s.", "r²SCAN+rVV10 single point with band energies, 2 runs (12 atoms, 200 k-points): 11 s (bands at 5 k-points) and 14 s (bands at 1 k-point) on 4 vCPUs (AMD EPYC).", "BoltzTraP2, band interpolation and Boltzmann transport (12 atoms, 7 bands, 195 irreducible k-points): 20 s on 4 vCPUs (Intel Xeon).", "Together these used 22 vCPU-minutes."]}}